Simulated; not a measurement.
{"formula": "V2O2F3", "space_group": "P-1", "property": "refractive index and optical absorption", "method": {"name": "r²SCAN+U by independent particles, moved to HSE06's gap, without excitons, local fields, phonons or spin–orbit coupling", "program": "dft", "known_error": "We have no test on magnets, and in our tests on 54 other crystals with direct gaps over 1.2 eV, it missed the refractive index measured below the gap by 3% on average."}, "notes": ["HSE06 can hold up moments and open a false gap in a compound that is really a metal, as many with one d electron or a mixed valence are.", "The onsets share the error of HSE06's gap. In our tests on seven magnetic oxides of Ti or V, HSE06's gap was 0.9 to 2.2 eV wider than the measured one.", "Coordinates of k are in the reciprocal axes of the conventional cell.", "The remaining notes are on the crystal's structure and ground state.", "In our tests on five chlorides and bromides, the gap in r²SCAN with a U was up to 1.5 eV too narrow. We have tested no fluoride, whose gap may be several eV too narrow.", "r²SCAN+U can choose the wrong magnetic order, or give one to a crystal that really has none.", "With a U, an order of the d orbitals can distort a crystal far more than it really does."], "caution": "Some of these results are doubtful; see the notes after them.", "structure": {"cell": {"a": 4.674, "b": 5.355, "c": 6.579, "alpha": 102.29, "beta": 109.56, "gamma": 90.17}, "sites": [["V", "2i", 0.0643, 0.2159, 0.1902], ["V", "2i", 0.3929, 0.2809, 0.7957], ["O", "2i", 0.1298, 0.1216, 0.9091], ["O", "2i", 0.2635, 0.6239, 0.9031], ["F", "2i", 0.0907, 0.241, 0.4927], ["F", "2i", 0.3359, 0.5304, 0.2997], ["F", "2i", 0.4531, 0.0405, 0.2932]], "relaxed_in": "r²SCAN+U (U = 1 eV on V)", "starting_structure": "a guess, made by putting other elements into another crystal's structure, and relaxing or resizing it with learned potentials"}, "values": {"refractive_index_at_long_wavelengths": 2.19, "electronic_permittivity": 4.78, "refractive_index_at_589_nm": 2.67, "refractive_index_at_589_nm_by_polarisation": {"at 18° from c": 2.32, "at 36° from a": 2.58, "at 34° from b": 3.05}, "birefringence_at_long_wavelengths": 0.277, "birefringence_at_589_nm": 0.734, "abbe_number": null, "onset_of_direct_absorption_at_1_per_μm_eV": 2.17, "onset_above_band_gap_eV": 0.13, "onset_of_direct_absorption_at_10_per_μm_eV": 2.29, "direct_absorption_at_589_nm_per_μm": 0, "efficiency_of_an_ideal_solar_cell_0.5_μm_thick_by_direct_absorption_percent": 17.7}, "ground_state": {"method": "r²SCAN+U", "program": "dft", "energy_above_hull_meV_per_atom": 8, "magnetic_order": "ferromagnetic"}, "notes_on_the_results": {"notes": ["Every transition is moved up by 1.44 eV, which makes the least direct gap 2.16 eV, as in HSE06. The band gap in HSE06 is 2.04 eV, and without phonons nothing is absorbed between the two.", "The transition across r²SCAN+U's least direct gap, at a point near k = (−0.14, 0.01, 0.54), is weak: its Kane energy 2|p|²/m is 0.03 eV, as a mean over polarisations. No transition at that point up to 3.0 eV higher has a mean Kane energy of 1 eV.", "Some polarisation reaches 1 per μm at 2.16 eV, and at 2.28 eV all of them do, a spread of 0.12 eV. The first polarisation lies at 14° from b and the last at 14° from c, 87° apart.", "Up to 9 eV, the mean ε₂, smoothed, has peaks of 5.0 at 2.5 eV, 2.8 at 5.1 eV and 3.4 at 6.2 eV.", "The mean index rises by 0.0377 from 656 to 486 nm, for an Abbe number of 44.5, which doesn't count, since the crystal absorbs at or near those wavelengths.", "Sunlight (AM1.5G) offers 13.7 mA/cm² above the band gap of 2.04 eV, of which a film 500 nm thick on a mirror, with no reflection at its front, absorbs 11.1 by direct transitions. With only the radiative loss of a perfect absorber with that gap, a film's efficiency would be 17.7%. That is as uncertain as the absorption near the edge.", "The shift exceeds the gap that it corrects, so the strength of the absorption near the edge is uncertain. Where that absorption is strong, the index is uncertain too, even at long wavelengths. In a magnet one shift for all transitions is crude, and those within an ion's own shell, which colour many such crystals, are missing.", "The remaining notes are on the crystal's structure and ground state.", "The crystal's relaxation began in space group C2/c with 14 atoms in the primitive cell, and didn't keep that symmetry."]}, "run_times": {"this_property": ["HSE06 single point with band energies (14 atoms, 48 k-points, bands at 10 k-points, spin-polarised): 85 s on 16 vCPUs (AMD EPYC).", "r²SCAN+U single point with independent-particle optics, 2 runs (14 atoms, 288 k-points, spin-polarised): 2.0 min (1 k-point for the optics, 38 empty bands) and 20 min (57 empty bands) on 16 vCPUs (AMD EPYC).", "Together these used 6.3 vCPU-hours."]}}